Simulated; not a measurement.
{"formula": "CsBi(SeO4)2", "space_group": "R-3", "property": "electric field gradients and quadrupole couplings", "method": {"name": "r²SCAN", "program": "dft", "known_error": "In our tests on 74 crystals, 83 quadrupole couplings of various elements lay typically 10% from the measured ones, and within 25% four times in five, though small ones can be far off."}, "notes": ["The gradients are for atoms at rest. Vzz is the tensor's principal value of largest size. A coupling is the size of eQVzz/h, for the isotope's tabulated quadrupole moment Q (Stone, IAEA, INDC(NDS)-0833, 2021, and for Bi arXiv:2503.19488). A site's number counts its element's sites in the structure's order. The gradients are calculated with harder PAW data than usual, which can change the gradients at elements other than Bi by about a tenth.", "Spin–orbit coupling is left out, which can move the gradients at and beside Bi. In our tests it moved some heavy elements' by next to nothing, and Bi's in Bi₂Se₃ by over half.", "The remaining notes are on the crystal's structure and ground state.", "With spin–orbit coupling a gap in r²SCAN is usually too narrow, so it needn't be nearer the real one than the gap without."], "values": {"sites": {"Cs": {"Vzz_1e21_V_per_m2": 7.3, "asymmetry": 0.0, "isotope": "133Cs", "quadrupole_coupling_size_MHz": 0.605, "highest_NQR_line_MHz": 0.13}, "Bi": {"Vzz_1e21_V_per_m2": -2.81, "asymmetry": 0.0, "Vzz_axis": "along c", "isotope": "209Bi", "quadrupole_coupling_size_MHz": 28.7, "highest_NQR_line_MHz": 4.78}, "Se": {"Vzz_1e21_V_per_m2": -6.32, "asymmetry": 0.0}, "O1": {"Vzz_1e21_V_per_m2": 17.7, "asymmetry": 0.0, "isotope": "17O", "quadrupole_coupling_size_MHz": 11.0, "highest_NQR_line_MHz": 3.29}, "O2": {"Vzz_1e21_V_per_m2": 16.9, "asymmetry": 0.21, "isotope": "17O", "quadrupole_coupling_size_MHz": 10.5, "highest_NQR_line_MHz": 3.11}}}, "structure": {"cell": {"a": 5.341, "c": 26.951}, "sites": [["Cs", "3a", 0, 0, 0], ["Bi", "3b", 0, 0, 0.5], ["Se", "6c", 0, 0, 0.24], ["O", "6c", 0, 0, 0.3], ["O", "18f", 0.0027, 0.2931, 0.2187]], "relaxed_in": "r²SCAN", "starting_structure": "a calculated one from the Alexandria database"}, "ground_state": {"method": "r²SCAN", "program": "dft", "energy_above_hull_meV_per_atom": 0, "magnetic_order": "none"}, "notes_on_the_results": {"notes": ["By Löwdin's projections, Bi's p orbital along the axis of Vzz holds 0.46 electrons, and the two across it 0.45 each on average. These counts move charge from anions to cations, so they compare only between sites with like neighbours, and to about 0.03 electron. In our tests an imbalance of under 0.2 electron followed the gradient poorly.", "The remaining notes are on the crystal's structure and ground state.", "Without spin–orbit coupling, a wide gap in r²SCAN of an oxide of Bi is typically within about 10% of the measured edge of absorption."]}, "run_times": {"this_property": ["r²SCAN single point with electric field gradients (12 atoms, 196 k-points, 800 eV cutoff): 82 s on 4 vCPUs (Intel Xeon).", "r²SCAN single point (12 atoms, 196 k-points): 44 s on 4 vCPUs (Intel Xeon).", "Together these used 8.4 vCPU-minutes."]}}